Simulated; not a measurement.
{"formula": "RuZn3", "space_group": "I4/mmm", "property": "phonon-limited electrical resistivity", "method": {"name": "An attempt at harmonic phonons and their coupling to the electrons by linear response in r²SCAN, without spin–orbit coupling, and then at the Boltzmann equation, whose result our own script scales to the converged plasma energy", "program": "dft", "known_error": "In our tests it gave 0.35 to 1.6 times the measured resistivities of 37 compounds, and typically 0.85 times."}, "notes": ["The remaining notes are on the crystal's structure and ground state.", "r²SCAN can give a metal moments that are too large, or that the real one lacks, and can choose the wrong order."], "caution": "Some of these results are doubtful; see the notes after them.", "values": {"resistivity_300K_microohm_cm": null}, "structure": {"cell": {"a": 3.717, "c": 15.643}, "sites": [["Ru", "4e", 0, 0, 0.119], ["Zn", "4c", 0, 0.5, 0], ["Zn", "4d", 0, 0.5, 0.25], ["Zn", "4e", 0, 0, 0.3714]], "relaxed_in": "r²SCAN", "starting_structure": "a measured one from the Crystallography Open Database"}, "ground_state": {"method": "r²SCAN", "program": "dft", "energy_above_hull_meV_per_atom": 0, "magnetic_order": "antiferromagnetic"}, "notes_on_the_results": {"notes": ["No value is given. The ground state has moments, which a run in PBEsol didn't keep, and this calculation is of the crystal without them.", "The run's numbers follow all the same. They may be far off.", "The DFT code relaxed the crystal again in r²SCAN, where its volume is 0.5% smaller and its cell's proportions change by 3%. Linear response gave its harmonic phonons and their coupling to the electrons, on a mesh that stands for a supercell 11 Å wide. The electrons' smearing of 0.4 eV, with which the phonons were calculated, can hide a weak charge-density wave. For the sums over the Fermi surface, the phonons and their coupling were interpolated onto a much denser mesh.", "By the Boltzmann equation, phonons give a perfect crystal 47.3 μΩ cm at 300 K, as the inverse of its mean conductivity. It is 42.0 in the plane of a and b, and 63.6 along c.", "Carriers, in r²SCAN: a plasma energy of 3.82 eV, 0.42 states per eV per atom at the Fermi level, and a root mean square speed of 0.42 × 10⁶ m/s. The plasma energy is a root mean square over directions. It is 4.12 in the plane of a and b, and 3.15 along c.", "Scattering: λ = 0.60, and λ_tr = 0.75 with each collision counted by how much it turns the current. Half of λ_tr comes from phonons under 10.1 meV. The lifetime, by Drude's formula, is 7.08 fs.", "In μΩ cm, the resistivity is 1207 λ_tr over the square of the plasma energy in eV, times 0.98 for how fully 300 K excites the phonons, and times 0.78 for the rest: the current favours the states that scatter least, and the bands change within kT of the Fermi level. With only the temperature and the phonons' excitation changed, as in Ziman's formula, it rises by 0.346% per K at 300 K, and falls to 9.54 μΩ cm at 77 K, where that formula errs high. Half of the resistivity at 77 K comes from phonons under 9.7 meV.", "The mean free path, weighted by the current, is 3.80 nm. A square wire 8 nm wide along a, the best of three directions at right angles, would have 54.6 μΩ cm, if its walls scatter every electron diffusely. Wires in other directions may differ: in our two tests on cubic metals, they gave up to 7% more in NiAl, and about twice as much in ReO₃.", "By Drude's formula, the resistivity is scaled from the plasma energy on the Fermi surface's mesh to the converged one. The mean free path isn't scaled, and its change with the mesh isn't given. With an eighth of the points on the mesh for the Fermi surface, the resistivity comes out 3% lower, and changes by up to 4% along single directions, and the wire's differs by 3%. The full mesh's density of states is within 3% of the converged one. The phonons' own mesh wasn't refined. The phonons were calculated directly at none of the wavevectors that would double the primitive cell, so an instability there could be missed.", "The remaining notes are on the crystal's structure and ground state.", "Learned potentials relaxed some other structures of this formula and put them higher, and DFT didn't calculate them, so one may still be lower.", "The ground state leaves out spin–orbit coupling, which is strong on Ru, and can change or remove the moments, and with them the order and any gap."]}, "run_times": {"this_property": ["r²SCAN single point, 2 runs (8 atoms): 5 s (72 k-points) and 9 s (800 k-points) on 4 vCPUs (AMD EPYC).", "r²SCAN relaxation (8 atoms, 400 k-points, 6 steps): 15 s on 4 vCPUs (AMD EPYC).", "r²SCAN DFPT electron–phonon coupling with its ground state, Boltzmann resistivity and Eliashberg equations (8 atoms, 243 k-points, 9-point q-mesh, 4,608-point fine k- and q-mesh): 32 min on 16 vCPUs (AMD EPYC).", "Together these used 8.6 vCPU-hours."]}}